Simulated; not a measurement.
{"formula": "CaLaCuGaO5", "space_group": "Cm", "property": "electric field gradients and quadrupole couplings", "method": {"name": "r²SCAN+U (U = 3 eV on Cu)", "program": "dft", "known_error": "In our tests on 74 crystals, none a known magnet or with a U, 83 quadrupole couplings lay typically 10% from the measured ones, but small ones can be far off, and in four salts with nearly degenerate d orbitals Fe's Mössbauer splittings were mostly 1.6 to 3 times too large."}, "notes": ["The gradients are for atoms at rest. Vzz is the tensor's principal value of largest size. A coupling is the size of eQVzz/h, for the isotope's tabulated quadrupole moment Q (Stone, IAEA, INDC(NDS)-0833, 2021). A site's number counts its element's sites in the structure's order.", "The gradients are those of the magnetic state, whose order, uneven filling of the orbitals or slight distortion can give a site a gradient or an asymmetry that the structure's symmetry forbids. Where it makes a site's atoms differ, the largest is given. An NQR line leaves out the hyperfine field of that order, which would split it.", "The remaining notes are on the crystal's structure and ground state.", "In our tests on ten oxides and oxychlorides of divalent Cu, the gap in r²SCAN with a U missed measured ones by 0.4 eV on average, and was from 1.0 too narrow to 0.4 too wide.", "r²SCAN+U can choose the wrong magnetic order, or give one to a crystal that really has none."], "caution": "The crystal's structure or ground state is in some doubt; see the notes after the results.", "values": {"sites": {"Ca": {"Vzz_1e21_V_per_m2": -2.13, "asymmetry": 0.29, "isotope": "43Ca", "quadrupole_coupling_size_MHz": 2.1, "highest_NQR_line_MHz": 0.446}, "La": {"Vzz_1e21_V_per_m2": -11.0, "asymmetry": 0.4, "isotope": "139La", "quadrupole_coupling_size_MHz": 54.5, "highest_NQR_line_MHz": 11.5}, "Cu": {"Vzz_1e21_V_per_m2": -11.5, "asymmetry": 0.13, "Vzz_axis": "at 90° to its shortest bond (to O)", "isotope": "63Cu", "quadrupole_coupling_size_MHz": 61.3, "highest_NQR_line_MHz": 30.7}, "Ga1": {"Vzz_1e21_V_per_m2": -8.76, "asymmetry": 0.61, "isotope": "69Ga", "quadrupole_coupling_size_MHz": 36.2, "highest_NQR_line_MHz": 19.2}, "Ga2": {"Vzz_1e21_V_per_m2": -8.64, "asymmetry": 0.52, "isotope": "69Ga", "quadrupole_coupling_size_MHz": 35.7, "highest_NQR_line_MHz": 18.7}, "O1": {"Vzz_1e21_V_per_m2": 6.51, "asymmetry": 0.43, "isotope": "17O", "quadrupole_coupling_size_MHz": 4.03, "highest_NQR_line_MHz": 1.17}, "O2": {"Vzz_1e21_V_per_m2": 6.16, "asymmetry": 0.57, "isotope": "17O", "quadrupole_coupling_size_MHz": 3.82, "highest_NQR_line_MHz": 1.08}, "O3": {"Vzz_1e21_V_per_m2": 5.91, "asymmetry": 0.3, "isotope": "17O", "quadrupole_coupling_size_MHz": 3.66, "highest_NQR_line_MHz": 1.08}, "O4": {"Vzz_1e21_V_per_m2": 7.83, "asymmetry": 0.31, "isotope": "17O", "quadrupole_coupling_size_MHz": 4.85, "highest_NQR_line_MHz": 1.43}, "O5": {"Vzz_1e21_V_per_m2": 7.98, "asymmetry": 0.29, "isotope": "17O", "quadrupole_coupling_size_MHz": 4.94, "highest_NQR_line_MHz": 1.46}, "O6": {"Vzz_1e21_V_per_m2": 6.03, "asymmetry": 0.2, "isotope": "17O", "quadrupole_coupling_size_MHz": 3.73, "highest_NQR_line_MHz": 1.11}}}, "structure": {"cell": {"a": 7.653, "b": 16, "c": 5.309, "beta": 133.71}, "sites": [["Ca", "4b", 0, 0.1413, 0], ["La", "4b", 0.0457, 0.3537, 0.0386], ["Cu", "4b", 0.0263, 0.2491, 0.5171], ["Ga", "2a", 0.0871, 0, 0.6132], ["Ga", "2a", 0.4597, 0, 0.4795], ["O", "2a", 0.1472, 0, 0.0244], ["O", "2a", 0.4038, 0, 0.7813], ["O", "4b", 0.0996, 0.4003, 0.5481], ["O", "4b", 0.2712, 0.2406, 0.0155], ["O", "4b", 0.2774, 0.241, 0.518], ["O", "4b", 0.459, 0.4002, 0.3977]], "relaxed_in": "r²SCAN+U (U = 3 eV on Cu)", "starting_structure": "a calculated one from the Alexandria database"}, "ground_state": {"method": "r²SCAN+U", "program": "dft", "energy_above_hull_meV_per_atom": 40, "magnetic_order": "antiferromagnetic"}, "notes_on_the_results": {"notes": ["Among the atoms of Cu, Vzz lies along 2 different directions.", "By Löwdin's projections, Cu's d orbitals hold 9.32 electrons, and dxy + dx²−y² − (dxz + dyz)/2 − dz² is −0.58, with z along the axis of Vzz. These counts move charge from anions to cations, so they compare only between sites with like neighbours, and to about 0.03 electron. A positive imbalance makes Vzz more positive, but uneven p orbitals, which aren't counted, often outweigh it.", "The remaining notes are on the crystal's structure and ground state.", "The electrons with a U may settle in several states, and this is the lowest that a search found in this cell."]}, "run_times": {"this_property": ["r²SCAN+U single point with electric field gradients (18 atoms, 189 k-points, spin-polarised): 78 s on 16 vCPUs (AMD EPYC).", "r²SCAN+U single point (18 atoms, 189 k-points, spin-polarised): 92 s on 16 vCPUs (AMD EPYC).", "Together these used 45 vCPU-minutes."]}}